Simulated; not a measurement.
{"material": "ScIn₃ on GaN(000-1)", "family": "contacts to nitride semiconductors", "design": {"semiconductor": "GaN", "face": "(000-1)", "contact": "ScIn3"}, "name": "ScIn₃ on GaN(000-1)", "semiconductor": "GaN", "semiconductor_face": "(000-1)", "contact": "ScIn3", "contact_structure": "relaxed from COD 1539387", "contact_space_group": "Pm-3m", "spin": "none, so any magnetic order is left out", "terminating_element": null, "segregated_element": null, "method": "Periodic cells of alternating semiconductor and contact, each with two interfaces and its own orientation of the contact, which takes the strain. The learned potential PET-MAD chose each cell's endings and arrangement. Our DFT code then relaxed all but the semiconductor's middle in r²SCAN (PAW, 480 eV). A barrier joins r²SCAN's Fermi level to the bulk's HSE06 band edges through the electrostatic potential in that middle, with spin–orbit coupling in the valence edge. It is the named face's, and the interface energy is the mean of that face's and the opposite one's. The interface energy is against the bulk semiconductor and the strained contact, whose strain energy is the learned potential's, at the chemical potentials given, which are in the middle of any range that is left free, and against the pure element for any added atoms. That with no reservoir has each cell at the potentials that favour it least, of those that the two crystals allow. A relaxation has settled once its forces are under 0.12 eV/Å and the next step promises under 0.03 eV, or once they are under 0.35 eV/Å and two steps have gained under 0.03 eV.", "check_against_measurements": {"summary": "This method failed its comparison with measurements on such contacts. Against published electron barriers of 13 contacts on GaN and AlN, it was 1.16 eV off (root mean square), though studies of n-type and p-type layers differ by more than that among themselves. Within one study, the difference between two contacts was 1.00 eV off, which is worse than the 0.42 eV of predicting none. AlGaN₂, BN, most compounds and interface energies are unchecked. That comparison came before the search was made to favour stoichiometric faces, and a rerun of most of its cases was still worse than predicting none. The calculated gaps of GaN and AlN are 3.15 and 5.61 eV, against a measured 3.43 (Liu et al., MRS Proceedings) and 6.02 (Physical Review B 82, 075208, 2010). So these values are this method's, and aren't known to be a real contact's.", "properties": {}}, "notes": ["with one cell, the barrier is that of the arrangement found, and another search could give a different one", "on this polar face the barrier is rough, as the potential's slope in the semiconductor's middle is followed in a straight line to the face", "every interface is clean and at 0 K; the search lets the outer 3 to 4 Å of each crystal mix, which for a reactive metal can take up most or all of the contact, as that may be only 11 Å thick", "the search is short and can miss the lowest arrangement, and the barriers have no image lowering or band bending", "the k-mesh is shifted to leave out the zone's centre, so states at a band's very edge aren't sampled; a negative barrier means that the Fermi level lies in the band, and its size is rough", "VASP supplied the band edges' small steps from the k-mesh to the true extrema, and the spin–orbit shift", "in choosing the cells, any more or less N than a stoichiometric face has was priced at whichever end of the semiconductor's range of chemical potentials favours it least", "the search could add or remove outer atoms, so the element that meets the contact needn't be the one that usually ends this face"], "electron_barrier_eV": 1.19, "hole_barrier_eV": 1.96, "hse06_band_gap_eV": 3.15, "interface_energy_J_per_m2": 0.33, "interface_energy_with_no_reservoir_J_per_m2": 1.0, "values_are": "means over the cells", "cells_without_a_result": 0, "barrier_standard_error_eV": 0.27, "barrier_standard_error_is": "from the 0.27 eV by which such a contact's cells usually scatter", "chemical_potentials_against_the_elements_eV": {"Ga": -0.65, "N": -0.65, "Sc": -0.81, "In": -0.27}, "cells": [{"contact_face": "(111)", "contact_strains_percent": [0.5, 0.5], "area_angstrom2": 35.2, "formula": "Ga34In18N36Sc8", "electron_barrier_eV": 1.19, "hole_barrier_eV": 1.96, "interface_energy_J_per_m2": 0.33, "rough_electron_barrier_at_the_opposite_face_eV": 1.11, "k_mesh": [6, 6, 1], "largest_force_eV_per_angstrom": 0.114, "relaxation_settled": true, "thickest_mixed_layer_angstrom": 0.5, "contact_atoms": 26, "contact_atoms_over_3.6_angstrom_from_the_semiconductors": 18, "structure_from_the_learned_potential": {"lattice_angstrom": [[6.377, 0.0, 0.0], [3.188, 5.523, 0.0], [-2.878, -1.509, 40.783]], "species": ["In", "In", "Sc", "In", "In", "In", "In", "Sc", "Sc", "N", "Ga", "N", "Ga", "Ga", "N", "N", "Ga", "Ga", "Ga", "N", "N", "N", "N", "Ga", "Ga", "Ga", "Ga", "Ga", "N", "N", "N", "N", "Ga", "Ga", "Ga", "Ga", "N", "N", "N", "N", "Ga", "Ga", "Ga", "Ga", "N", "N", "N", "N", "Ga", "Ga", "Ga", "Ga", "N", "N", "N", "N", "Ga", "Ga", "Ga", "Ga", "N", "N", "N", "N", "Ga", "Ga", "Ga", "Ga", "N", "N", "N", "N", "Ga", "Ga", "Ga", "Sc", "N", "N", "N", "N", "Sc", "In", "In", "In", "In", "Sc", "In", "In", "In", "In", "Sc", "In", "In", "In", "Sc", "In"], "cartesian_positions_angstrom": [[3.314, 1.643, -16.074], [4.952, 4.484, -16.097], [8.093, 4.459, -15.925], [6.496, 1.692, -15.874], [3.305, 3.539, -13.467], [6.528, 3.605, -13.348], [4.874, 0.709, -13.318], [1.672, 0.816, -13.189], [4.785, 2.761, -10.86], [1.605, 0.908, -10.189], [6.339, -0.013, -10.735], [6.411, 3.697, -10.02], [1.586, 2.79, -10.741], [3.241, -0.03, -10.716], [3.142, 3.705, -10.052], [4.784, 0.884, -10.014], [3.182, 3.681, -8.091], [6.381, 3.679, -8.071], [4.784, 0.914, -8.069], [1.596, 2.745, -7.472], [3.18, 0.001, -7.467], [4.778, 2.761, -7.466], [0.011, -0.0, -7.471], [1.597, 0.915, -8.112], [0.005, -0.0, -5.502], [1.596, 2.756, -5.502], [3.186, 0.001, -5.499], [4.782, 2.762, -5.501], [4.784, 0.918, -4.881], [6.379, 3.68, -4.881], [1.594, 0.919, -4.875], [3.187, 3.68, -4.879], [4.783, 0.92, -2.917], [6.377, 3.682, -2.917], [1.594, 0.92, -2.917], [3.188, 3.682, -2.917], [0.0, 0.0, -2.277], [1.594, 2.761, -2.277], [3.188, 0.0, -2.277], [4.783, 2.761, -2.277], [0.0, 0.0, -0.32], [1.594, 2.761, -0.32], [3.188, 0.0, -0.32], [4.783, 2.761, -0.32], [4.783, 0.92, 0.32], [6.377, 3.682, 0.32], [1.594, 0.92, 0.32], [3.188, 3.682, 0.32], [4.783, 0.92, 2.277], [6.377, 3.682, 2.277], [1.594, 0.92, 2.277], [3.188, 3.682, 2.277], [0.0, 0.0, 2.917], [1.594, 2.761, 2.917], [3.188, 0.0, 2.917], [4.783, 2.761, 2.917], [0.005, 0.001, 4.866], [1.594, 2.764, 4.866], [3.186, 0.001, 4.866], [4.784, 2.768, 4.866], [4.784, 0.923, 5.496], [6.378, 3.684, 5.514], [1.595, 0.924, 5.513], [3.187, 3.683, 5.509], [3.169, 3.673, 7.458], [1.596, 0.945, 7.465], [6.396, 3.676, 7.466], [4.784, 0.925, 7.432], [6.384, 5.53, 8.084], [4.78, 2.762, 8.079], [3.184, 5.525, 8.078], [1.595, 2.765, 8.153], [3.232, 0.03, 10.016], [4.776, 2.732, 10.007], [6.343, 0.014, 10.005], [1.591, 2.761, 10.325], [4.795, 0.932, 10.692], [6.234, 3.769, 10.804], [1.592, 0.757, 10.802], [3.32, 3.761, 10.838], [4.789, 4.611, 12.007], [5.013, 1.059, 13.033], [2.097, 1.171, 14.331], [6.946, 3.828, 14.262], [2.176, 2.978, 16.791], [3.668, 0.144, 17.029], [0.455, 0.186, 16.75], [5.281, 2.892, 16.723], [3.708, 2.023, 19.464], [5.225, 4.736, 19.397], [6.902, 2.027, 19.439], [8.43, 4.806, 19.534], [6.794, 3.848, 22.188], [5.239, 1.144, 22.213], [3.651, 3.863, 21.961], [2.054, 1.086, 22.009]]}, "structure_relaxed_in_r2scan": {"lattice_angstrom": [[6.377, 0.0, 0.0], [3.188, 5.523, 0.0], [-2.885, -1.441, 40.901]], "species": ["In", "In", "Sc", "In", "In", "In", "In", "Sc", "Sc", "N", "Ga", "N", "Ga", "Ga", "N", "N", "Ga", "Ga", "Ga", "N", "N", "N", "N", "Ga", "Ga", "Ga", "Ga", "Ga", "N", "N", "N", "N", "Ga", "Ga", "Ga", "Ga", "N", "N", "N", "N", "Ga", "Ga", "Ga", "Ga", "N", "N", "N", "N", "Ga", "Ga", "Ga", "Ga", "N", "N", "N", "N", "Ga", "Ga", "Ga", "Ga", "N", "N", "N", "N", "Ga", "Ga", "Ga", "Ga", "N", "N", "N", "N", "Ga", "Ga", "Ga", "Sc", "N", "N", "N", "N", "Sc", "In", "In", "In", "In", "Sc", "In", "In", "In", "In", "Sc", "In", "In", "In", "Sc", "In"], "cartesian_positions_angstrom": [[3.279, 1.633, -16.169], [4.83, 4.498, -16.135], [8.01, 4.437, -15.943], [6.422, 1.676, -15.904], [3.315, 3.598, -13.512], [6.493, 3.59, -13.375], [4.818, 0.714, -13.333], [1.643, 0.88, -13.199], [4.796, 2.758, -10.882], [1.609, 0.916, -10.113], [6.372, -0.02, -10.761], [6.414, 3.704, -10.014], [1.58, 2.779, -10.777], [3.234, -0.014, -10.735], [3.151, 3.688, -10.049], [4.805, 0.882, -10.015], [3.183, 3.681, -8.108], [6.385, 3.685, -8.088], [4.791, 0.916, -8.088], [1.598, 2.753, -7.46], [3.188, 0.006, -7.456], [4.782, 2.764, -7.46], [0.015, -0.001, -7.464], [1.602, 0.92, -8.115], [0.009, 0.001, -5.51], [1.6, 2.76, -5.508], [3.192, 0.004, -5.506], [4.786, 2.764, -5.511], [4.789, 0.922, -4.871], [6.382, 3.683, -4.87], [1.599, 0.922, -4.866], [3.192, 3.683, -4.869], [4.783, 0.92, -2.917], [6.377, 3.682, -2.917], [1.594, 0.92, -2.917], [3.188, 3.682, -2.917], [0.0, 0.0, -2.277], [1.594, 2.761, -2.277], [3.188, 0.0, -2.277], [4.783, 2.761, -2.277], [0.0, 0.0, -0.32], [1.594, 2.761, -0.32], [3.188, 0.0, -0.32], [4.783, 2.761, -0.32], [4.783, 0.92, 0.32], [6.377, 3.682, 0.32], [1.594, 0.92, 0.32], [3.188, 3.682, 0.32], [4.783, 0.92, 2.277], [6.377, 3.682, 2.277], [1.594, 0.92, 2.277], [3.188, 3.682, 2.277], [0.0, 0.0, 2.917], [1.594, 2.761, 2.917], [3.188, 0.0, 2.917], [4.783, 2.761, 2.917], [0.014, 0.003, 4.874], [1.604, 2.765, 4.868], [3.197, 0.003, 4.871], [4.794, 2.769, 4.873], [4.793, 0.925, 5.496], [6.392, 3.687, 5.509], [1.607, 0.928, 5.51], [3.196, 3.684, 5.506], [3.182, 3.673, 7.464], [1.616, 0.949, 7.471], [6.416, 3.681, 7.47], [4.798, 0.926, 7.441], [6.396, 5.53, 8.091], [4.801, 2.772, 8.062], [3.208, 5.526, 8.059], [1.61, 2.767, 8.172], [3.252, 0.032, 10.04], [4.809, 2.748, 9.991], [6.379, 0.02, 9.986], [1.617, 2.77, 10.379], [4.831, 0.942, 10.644], [6.253, 3.773, 10.843], [1.61, 0.761, 10.829], [3.358, 3.774, 10.804], [4.772, 4.602, 12.063], [5.214, 1.207, 12.895], [2.63, 1.461, 14.463], [7.692, 4.212, 14.437], [1.831, 2.816, 17.076], [3.421, 0.03, 17.15], [0.261, 0.062, 16.531], [5.016, 2.78, 16.432], [3.575, 1.935, 19.539], [4.996, 4.641, 19.488], [6.698, 1.928, 19.52], [8.198, 4.732, 19.656], [6.659, 3.739, 22.249], [5.112, 1.065, 22.343], [3.478, 3.781, 22.043], [1.961, 0.982, 22.015]]}}], "notes_on_the_results": {"notes": ["in cell 1 one or more of the contact's atoms have at least four N neighbours, as in their nitride, which the mixed layer's thickness can miss; the barrier is that of this reacted interface", "the search could add or remove atoms at the chemical potentials given, as if from a reservoir, and the interface energy includes what that gained; had the two crystals been their only source, with pure elements left over, the same cells would give 1.00 J/m², or less if those elements reacted in turn"]}, "run_times": ["structure search with the learned potential PET-MAD (96 atoms): 330 s on 16 vCPUs (Intel Xeon).", "r²SCAN relaxation in our DFT code (96 atoms): 71 s on 16 vCPUs (AMD EPYC).", "r²SCAN single point in our DFT code (96 atoms): 329 s on 16 vCPUs (AMD EPYC)."]}